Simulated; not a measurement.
{"formula": "C26H6F10N2", "space_group": "P-1", "property": "electric field gradients and quadrupole couplings", "method": {"name": "r²SCAN+rVV10", "program": "dft", "known_error": "In our tests on 74 crystals, 83 quadrupole couplings of various elements lay typically 10% from the measured ones, and within 25% four times in five, though small ones can be far off."}, "notes": ["The gradients are for atoms at rest. Vzz is the tensor's principal value of largest size. A coupling is the size of eQVzz/h, for the isotope's tabulated quadrupole moment Q (Stone, IAEA, INDC(NDS)-0833, 2021). A site's number counts its element's sites in the structure's order.", "Our tests had no ²H, and no ¹⁴N in a molecule. Where water or a CH₃, NH₃ or NH₄ group turns, a measured coupling is an average, and can be far smaller.", "The remaining notes are on the crystal's structure and ground state.", "In a crystal of molecules, the gap in r²SCAN+rVV10 was typically 35 to 45% narrower than by G₀W₀ in our tests."], "caution": "Some of these results are doubtful; see the notes after them.", "values": {"sites": {"C1": {"Vzz_1e21_V_per_m2": 2.86, "asymmetry": 0.21}, "C2": {"Vzz_1e21_V_per_m2": -0.67, "asymmetry": 0.13}, "C3": {"Vzz_1e21_V_per_m2": -1.7, "asymmetry": 0.49}, "C4": {"Vzz_1e21_V_per_m2": 2.66, "asymmetry": 0.4}, "C5": {"Vzz_1e21_V_per_m2": -2.27, "asymmetry": 0.2}, "C6": {"Vzz_1e21_V_per_m2": 4.21, "asymmetry": 0.4}, "C7": {"Vzz_1e21_V_per_m2": 3.94, "asymmetry": 0.61}, "C8": {"Vzz_1e21_V_per_m2": 4.02, "asymmetry": 0.61}, "C9": {"Vzz_1e21_V_per_m2": 2.54, "asymmetry": 0.82}, "C10": {"Vzz_1e21_V_per_m2": 3.77, "asymmetry": 0.68}, "C11": {"Vzz_1e21_V_per_m2": 4.14, "asymmetry": 0.4}, "C12": {"Vzz_1e21_V_per_m2": 2.74, "asymmetry": 0.26}, "C13": {"Vzz_1e21_V_per_m2": 3.2, "asymmetry": 0.54}, "H1": {"Vzz_1e21_V_per_m2": 2.84, "asymmetry": 0.03, "isotope": "2H", "quadrupole_coupling_size_MHz": 0.196, "highest_NQR_line_MHz": 0.149}, "H2": {"Vzz_1e21_V_per_m2": 2.88, "asymmetry": 0.06, "isotope": "2H", "quadrupole_coupling_size_MHz": 0.199, "highest_NQR_line_MHz": 0.152}, "H3": {"Vzz_1e21_V_per_m2": 2.81, "asymmetry": 0.07, "isotope": "2H", "quadrupole_coupling_size_MHz": 0.194, "highest_NQR_line_MHz": 0.149}, "N": {"Vzz_1e21_V_per_m2": -10.0, "asymmetry": 0.29, "Vzz_axis": "at 58° to its shortest bond (to C)", "isotope": "14N", "quadrupole_coupling_size_MHz": 4.94, "highest_NQR_line_MHz": 4.07}, "F1": {"Vzz_1e21_V_per_m2": 28.9, "asymmetry": 0.16}, "F2": {"Vzz_1e21_V_per_m2": 29.1, "asymmetry": 0.12}, "F3": {"Vzz_1e21_V_per_m2": 28.5, "asymmetry": 0.16}, "F4": {"Vzz_1e21_V_per_m2": 28.7, "asymmetry": 0.16}, "F5": {"Vzz_1e21_V_per_m2": 29.1, "asymmetry": 0.13}}}, "structure": {"cell": {"a": 5.788, "b": 7.797, "c": 11.009, "alpha": 87.58, "beta": 84.27, "gamma": 91.5}, "sites": [["C", "2i", 0.0018, 0.4201, 0.3413], ["C", "2i", 0.0206, 0.7786, 0.0756], ["C", "2i", 0.0288, 0.2603, 0.0426], ["C", "2i", 0.0701, 0.4468, 0.457], ["C", "2i", 0.0799, 0.2904, 0.1437], ["C", "2i", 0.0907, 0.0886, 0.732], ["C", "2i", 0.11, 0.8547, 0.3138], ["C", "2i", 0.1324, 0.1255, 0.8495], ["C", "2i", 0.1418, 0.3222, 0.2617], ["C", "2i", 0.2227, 0.7242, 0.1242], ["C", "2i", 0.2663, 0.7604, 0.2418], ["C", "2i", 0.3452, 0.256, 0.3021], ["C", "2i", 0.3937, 0.287, 0.4203], ["H", "2i", 0.1561, 0.5245, 0.6854], ["H", "2i", 0.4599, 0.1815, 0.2427], ["H", "2i", 0.4525, 0.7649, 0.5448], ["N", "2i", 0.2606, 0.3792, 0.4968], ["F", "2i", 0.1522, 0.8888, 0.4265], ["F", "2i", 0.2403, -0.0019, 0.6631], ["F", "2i", 0.3233, 0.0655, 0.8926], ["F", "2i", 0.3755, 0.6341, 0.0575], ["F", "2i", 0.4544, 0.7022, 0.2882]], "relaxed_in": "r²SCAN+rVV10", "starting_structure": "a measured one from the Crystallography Open Database"}, "ground_state": {"method": "r²SCAN+rVV10", "program": "dft", "energy_above_hull_meV_per_atom": 418, "magnetic_order": "none"}, "notes_on_the_results": {"notes": ["By Löwdin's projections, N's p orbital along the axis of Vzz holds 1.62 electrons, and the two across it 1.14 each on average. These counts move charge from anions to cations, so they compare only between sites with like neighbours, and to about 0.03 electron. In our tests such counts followed large changes of a gradient, but not always those of about 10%.", "Where the asymmetry is near 1, Vzz's sign and axis say little."]}, "run_times": {"this_property": ["r²SCAN+rVV10 single point with electric field gradients (44 atoms, 84 k-points): 20 s on 16 vCPUs (Intel Xeon).", "r²SCAN+rVV10 single point (44 atoms, 84 k-points): 61 s on 16 vCPUs (Intel Xeon).", "Together these used 22 vCPU-minutes."]}}